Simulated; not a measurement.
{"formula": "Ga3AlP4", "space_group": "P-43m", "property": "a dopant's or impurity's charge states, levels and formation energy", "of": {"defect": "interstitial C"}, "series": ["Guests between the atoms in Ga3AlP4 (P-43m)", "C between the atoms in different crystals"], "results": {"r²SCAN": {"method": {"name": "r²SCAN supercell at one k-point, searched from several starting structures in PBEsol, corrected for its size, and set against HSE06's band edges, with the energies of the states that are stable or nearly so from a larger supercell of 96 atoms", "program": "VASP 6.6.1 for the supercells and the alignment of the band edges, and our DFT code for the host's permittivities, gap in HSE06 and competing phases, with our own scripts for the search, the relaxations and the size correction", "known_error": "As it's run here, against 10 measured levels of interstitials (all in Si or Ge), this method was 0.08 eV off on average, or 7% of the gap (18% at worst), where guessing mid-gap is 27% off. Any that it didn't find in the gap (2) count as at its edge. That passed our mark. The tests of the method as it's run here weren't blind: the calculation, and our rules for which values count, were refined after results on those cases had been seen, though nothing was fitted to them. Formation energies were checked only for 8 interstitial 3d metals in Si, and were 0.43 eV (16%) from measured ones on average, and mostly too low.", "formation_energies": "They are VASP's, all raised by 0.06 eV, which is our DFT code's difference from it on single points at a charge of 0, each with its own elements. That is because VASP's PAW files here are lighter."}, "values": {"host_band_gap_in_HSE06_eV": 2.29, "stable_charges": [2, 1, 0, -1], "transition_levels": [{"charges": "+2/+1", "above_valence_band_eV": 0.17, "below_conduction_band_eV": 2.11}, {"charges": "+1/0", "above_valence_band_eV": 0.68, "below_conduction_band_eV": 1.61}, {"charges": "0/-1", "above_valence_band_eV": 1.45, "below_conduction_band_eV": 0.84}], "formation_energy_with_fermi_level_at_valence_band_top_eV": {"+2": 3.65, "+1": 3.83, "0": 4.5, "-1": 5.95, "-2": 8.35}, "formation_energy_with_fermi_level_in_mid_gap_eV": 4.5, "growth_for_these_energies": {"favours_the_defect": "most", "chemical_potentials_from_elements_at_0_K_eV": {"C": 0.0}, "in_equilibrium_with": ["elemental C"]}, "unpaired_electrons": {"+2": 0, "+1": 1, "0": 2, "-1": 1}, "capture_of_a_carrier": {"charge_before": -1, "captures": "hole", "zero_phonon_line_eV": 1.45, "relaxation_energy_eV": 0.32, "mean_phonon_energy_meV": 51, "huang_rhys_factor": 6.3, "classical_barrier_to_nonradiative_capture_eV": 0.99, "emission_peak_if_radiative_eV": 1.13, "emission_width_at_300_K_eV": 0.35}}, "bader_charges": {"method": "Bader's partition of r²SCAN's density in our DFT code, on VASP's structures and spins, in units of e. They are usually much smaller than formal charges.", "by_the_cell's_charge": {"+2": {"guest": -2.03, "nearest_neighbours": [{"element": "Al", "count": 1, "mean_charge": 2.23, "in_the_perfect_crystal": 2.21}, {"element": "P", "count": 2, "mean_charge": 0.17, "in_the_perfect_crystal": -1.24}]}, "+1": {"guest": -1.77, "nearest_neighbours": [{"element": "Ga", "count": 1, "mean_charge": 1.0, "in_the_perfect_crystal": 0.92}, {"element": "P", "count": 2, "mean_charge": -0.2, "in_the_perfect_crystal": -1.24}]}, "0": {"guest": -1.88, "nearest_neighbours": [{"element": "Ga", "count": 1, "mean_charge": 1.06, "in_the_perfect_crystal": 0.92}, {"element": "Al", "count": 1, "mean_charge": 2.27, "in_the_perfect_crystal": 2.21}, {"element": "P", "count": 1, "mean_charge": 0.32, "in_the_perfect_crystal": -1.24}]}, "−1": {"guest": -1.83, "nearest_neighbours": [{"element": "Ga", "count": 1, "mean_charge": 1.04, "in_the_perfect_crystal": 0.92}, {"element": "Al", "count": 1, "mean_charge": 2.29, "in_the_perfect_crystal": 2.21}, {"element": "P", "count": 1, "mean_charge": -0.04, "in_the_perfect_crystal": -1.24}]}}}, "second_code": {"method": "Our DFT code repeated the stable states in r²SCAN as single points on VASP's structures and spins, with its own PAW files and its own energies of the elements. It then searched each for a lower electronic state, with the spin free and the atoms held. The structures, the band edges, any change in a larger supercell and any hydrogen-like estimate are taken from the first calculation, so those aren't checked.", "levels_above_valence_band": {"(+2/+1)": {"VASP_eV": 0.17, "dft_eV": 0.18, "difference_as_percent_of_the_gap": 0.3}, "(+1/0)": {"VASP_eV": 0.68, "dft_eV": 0.7, "difference_as_percent_of_the_gap": 1.0}, "(0/−1)": {"VASP_eV": 1.45, "dft_eV": 1.43, "difference_as_percent_of_the_gap": -1.0}}, "formation_energy_from_the_elements_in_mid_gap": {"VASP_eV": 4.44, "dft_eV": 4.5, "difference_as_percent": 1.4}, "search_by_charge": {"+2": "It found no state more than 0.05 eV lower.", "+1": "It found no state more than 0.05 eV lower.", "0": "It found no state more than 0.05 eV lower.", "−1": "It found no state more than 0.05 eV lower."}}, "g0w0": {"method": "Our DFT code ran G₀W₀ from r²SCAN, without spin–orbit coupling, on the host's own cell, with a k-mesh of 3×3×3, and on the defect's closed shells, with the supercell's 48 sites and one k-point. A closed shell's quasiparticle gives the level with the atoms held, and our own code corrects that for the cell's size, taking its charge as a point. VASP's energy of the relaxation that follows is added where an electron leaves, and subtracted where one arrives. A level that takes several electrons at once is the mean of its steps. These levels weren't converged in the cell's size or checked against measurements, and a d or f level can depend strongly on the functional from which G₀W₀ starts.", "host's_gap_eV": 2.5, "levels": {"(+2/+1)": {"r²SCAN's_level_as_percent_of_HSE06's_gap": 8, "G₀W₀'s_level_above_its_valence_band_eV": 0.35, "as_percent_of_its_gap": 14, "steps": [{"from_charge": 2, "to_charge": 1, "G₀W₀'s_level_with_the_atoms_held_eV": 0.36, "r²SCAN's_relaxation_energy_eV": 0.24, "doubt": "Relaxed from its copy nearest the initial structure, the final state lies 0.09 eV higher in this supercell, so the relaxation energy is unsure by at least that difference.", "change_in_a_larger_supercell_eV": 0.24}]}}}}, "HSE06": {"method": {"name": "HSE06 supercell at one k-point, with the atoms relaxed from where r²SCAN left them after a search in PBEsol, and corrected for its size, with r²SCAN's changes of energy in a larger supercell of 96 atoms", "program": "Our DFT code, after the semilocal runs in VASP 6.6.1, with our own scripts for the search, the relaxations and the size correction", "known_error": "As it's run here, against 9 measured levels of interstitials (all in Si or Ge), this method was 0.13 eV off on average, or 12% of the gap (28% at worst), where guessing mid-gap is 26% off. Any that it didn't find in the gap (2) count as at its edge. That missed our pass mark, since it lacked over a fifth of the levels. It gave no value for 1 more. The tests of the method as it's run here weren't blind: the calculation, and our rules for which values count, were refined after results on those cases had been seen, though nothing was fitted to them."}, "values": {"host_band_gap_eV": 2.29, "stable_charges": [2, 1, 0, -1], "transition_levels": [{"charges": "+2/+1", "above_valence_band_eV": 0.14, "below_conduction_band_eV": 2.14}, {"charges": "+1/0", "above_valence_band_eV": 0.81, "below_conduction_band_eV": 1.47}, {"charges": "0/-1", "above_valence_band_eV": 1.42, "below_conduction_band_eV": 0.87}], "capture_of_a_carrier": {"charge_before": -1, "captures": "hole", "zero_phonon_line_eV": 1.42, "relaxation_energy_eV": 0.35, "mean_phonon_energy_meV": 54, "huang_rhys_factor": 6.6, "classical_barrier_to_nonradiative_capture_eV": 0.8, "emission_peak_if_radiative_eV": 1.06, "emission_width_at_300_K_eV": 0.37}}}, "DD-RSH-CAM": {"method": {"name": "DD-RSH-CAM supercell at one k-point, with the atoms relaxed from where r²SCAN left them after a search in PBEsol, and corrected for its size, with r²SCAN's changes of energy in a larger supercell of 96 atoms", "program": "Our DFT code, after the semilocal runs in VASP 6.6.1, with our own scripts for the search, the relaxations and the size correction", "known_error": "As it's run here, against 9 measured levels of interstitials (all in Si or Ge), this method was 0.23 eV off on average, or 20% of the gap (54% at worst), and mostly too high, where guessing mid-gap is 26% off. Any that it didn't find in the gap (2) count as at its edge. That missed our pass mark, since it lacked over a fifth of the levels. It gave no value for 1 more. The tests of the method as it's run here weren't blind: the calculation, and our rules for which values count, were refined after results on those cases had been seen, though nothing was fitted to them."}, "values": {"host_band_gap_eV": 2.38, "stable_charges": [2, 1, 0, -1], "transition_levels": [{"charges": "+2/+1", "above_valence_band_eV": 0.32, "below_conduction_band_eV": 2.06}, {"charges": "+1/0", "above_valence_band_eV": 0.86, "below_conduction_band_eV": 1.52}, {"charges": "0/-1", "above_valence_band_eV": 1.51, "below_conduction_band_eV": 0.87}], "capture_of_a_carrier": {"charge_before": -1, "captures": "hole", "zero_phonon_line_eV": 1.51, "relaxation_energy_eV": 0.35, "mean_phonon_energy_meV": 53, "huang_rhys_factor": 6.7, "classical_barrier_to_nonradiative_capture_eV": 0.94, "emission_peak_if_radiative_eV": 1.15, "emission_width_at_300_K_eV": 0.37}}}}, "agreement": "The functionals r²SCAN, HSE06 and DD-RSH-CAM agree that this defect can turn positive (a donor level) or negative (an acceptor level), and that it is stable at a charge of +2, +1, 0 and −1. A level counts here however deep it is, and needn't dope the crystal. Of the levels that can be compared, (+2/+1) differs most: r²SCAN, HSE06 and DD-RSH-CAM put it 7%, 6% and 13% of the way up their gaps, and differ by 7% of the gap. These results aren't independent: the hybrids start from r²SCAN's structures and spins, or from each other's, and try no other charge, and r²SCAN takes HSE06's band edges.", "formation_energy_from_the_elements_in_mid_gap": {"about": "The guest comes from its element at 0 K, and any atom that it replaces returns to its own, so no compound limits their chemical potentials. The Fermi level is in the middle of HSE06's gap, and each method has its own lowest charge there. The elements have r²SCAN's structures and magnetic orders in each method, but for weak moments and moves worth under 0.05 eV, and any change that r²SCAN found in a larger supercell is added in each. Unless it's noted otherwise, the r²SCAN and rev-vdW-DF2 values are VASP's, shifted by our DFT code's difference from it on single points in r²SCAN. The HSE06 value comes from the same code and supercells as its levels, with no dispersion forces. The rev-vdW-DF2 value comes from single points in VASP on r²SCAN's structures and spins, at each charge within 0.5 eV of the lowest in r²SCAN. HSE06's and rev-vdW-DF2's formation energies haven't been checked against measurements.", "r²SCAN": {"program": "VASP, shifted towards our DFT code", "charge": 0, "energy_eV": 4.5}, "HSE06": {"program": "our DFT code", "charge": 0, "energy_eV": 4.76, "by_charge_with_fermi_level_at_valence_band_top_eV": {"+2": 3.8, "+1": 3.95, "0": 4.76, "−1": 6.18}}, "rev-vdW-DF2": {"program": "VASP, shifted towards our DFT code", "charge": 0, "energy_eV": 4.58}, "agreement": {"on_the_sign": "they agree", "spread_eV": 0.26, "spread_as_percent_of_the_mean_size": 6}}, "explaining_quantities": {"about": "These are for the first supercell, and the charges that came out stable, except those whose energy is only an estimate. Each functional relaxes from the last one's structure, and stops once it's predicted to gain under 8 meV more (16 in r²SCAN, after its first step), so distances may be a few hundredths of an Å off its own minimum, or still the last one's. One k-point can split bonds that should be equal, by as much as 6% for a soft centre in a narrow gap, and so a splitting of that size doesn't show a real distortion. A guest's move off its site may be false too. Orbitals are Kohn–Sham ones at the supercell's one k-point, which misses the band edges, and count from that functional's own valence-band top with no correction for the cell's charge, so they aren't transition levels. The nearest atoms needn't all be bonded.", "host_band_edges_on_r²SCAN's_structure_with_the_mean_potentials_aligned": {"r²SCAN": {"valence_band_top_eV": 0.0, "conduction_band_bottom_eV": 1.89}, "HSE06": {"valence_band_top_eV": -0.26, "conduction_band_bottom_eV": 2.03}}, "host_static_permittivity_in_r²SCAN_principal_values": [10.9, 10.9, 10.9], "r²SCAN": {"moments_and_shares": "within VASP's atomic spheres", "by_charge": {"+2": {"nearest_atoms_Å": {"P": [1.75, 1.75], "Al": [1.9], "Ga": [3.33]}, "largest_move_of_a_host_atom_Å": 0.87, "the_cell's_moment_μB": 0, "highest_filled_orbital": {"eV": -0.47, "percent_on_the_guest": 11}, "lowest_empty_orbital": {"eV": 0.37, "percent_on_the_guest": 34}}, "+1": {"nearest_atoms_Å": {"P": [1.77, 1.77], "Ga": [1.91, 3.3]}, "largest_move_of_a_host_atom_Å": 0.85, "the_cell's_moment_μB": 1, "moment_on_the_guest_μB": 0.34, "highest_filled_orbital": {"eV": 0.0, "percent_on_the_guest": 31}, "lowest_empty_orbital": {"eV": 1.2, "percent_on_the_guest": 38}}, "0": {"nearest_atoms_Å": {"P": [1.7, 3.33], "Al": [1.96], "Ga": [1.96]}, "largest_move_of_a_host_atom_Å": 0.74, "the_cell's_moment_μB": 2, "moment_on_the_guest_μB": 0.42, "highest_filled_orbital": {"eV": 0.28, "percent_on_the_guest": 14}, "lowest_empty_orbital": {"eV": 1.4, "percent_on_the_guest": 11}}, "-1": {"nearest_atoms_Å": {"P": [1.75], "Ga": [1.93, 3.29], "Al": [1.93]}, "largest_move_of_a_host_atom_Å": 0.81, "the_cell's_moment_μB": 1, "moment_on_the_guest_μB": 0.34, "highest_filled_orbital": {"eV": 0.92, "percent_on_the_guest": 15}, "lowest_empty_orbital": {"eV": 1.75, "percent_on_the_guest": 31}}}}, "HSE06": {"moments_and_shares": "Hirshfeld's and Voronoi's, in our DFT code", "by_charge": {"+2": {"nearest_atoms_Å": {"P": [1.75, 1.75], "Al": [1.9], "Ga": [3.34]}, "largest_move_of_a_host_atom_Å": 0.87, "the_cell's_moment_μB": 0, "highest_filled_orbital": {"eV": -0.5, "percent_on_the_guest": 8}, "lowest_empty_orbital": {"eV": 0.81, "percent_on_the_guest": 32}}, "+1": {"nearest_atoms_Å": {"P": [1.77, 1.77], "Ga": [1.9, 3.31]}, "largest_move_of_a_host_atom_Å": 0.84, "the_cell's_moment_μB": 1, "moment_on_the_guest_μB": 0.47, "highest_filled_orbital": {"eV": 0.0, "percent_on_the_guest": 28}, "lowest_empty_orbital": {"eV": 1.58, "percent_on_the_guest": 37}}, "0": {"nearest_atoms_Å": {"P": [1.69, 3.34], "Al": [1.96], "Ga": [1.96]}, "largest_move_of_a_host_atom_Å": 0.75, "the_cell's_moment_μB": 2, "moment_on_the_guest_μB": 0.63, "highest_filled_orbital": {"eV": 0.26, "percent_on_the_guest": 12}, "lowest_empty_orbital": {"eV": 1.86, "percent_on_the_guest": 9}}, "-1": {"nearest_atoms_Å": {"P": [1.75], "Ga": [1.92, 3.3], "Al": [1.93]}, "largest_move_of_a_host_atom_Å": 0.81, "the_cell's_moment_μB": 1, "moment_on_the_guest_μB": 0.52, "highest_filled_orbital": {"eV": 0.88, "percent_on_the_guest": 13}, "lowest_empty_orbital": {"eV": 2.19, "percent_on_the_guest": 28}}}}, "DD-RSH-CAM": {"moments_and_shares": "Hirshfeld's and Voronoi's, in our DFT code", "by_charge": {"+2": {"nearest_atoms_Å": {"P": [1.74, 1.74], "Al": [1.9], "Ga": [3.34]}, "largest_move_of_a_host_atom_Å": 0.87, "the_cell's_moment_μB": 0, "highest_filled_orbital": {"eV": -0.49, "percent_on_the_guest": 8}, "lowest_empty_orbital": {"eV": 1.01, "percent_on_the_guest": 32}}, "+1": {"nearest_atoms_Å": {"P": [1.77, 1.77], "Ga": [1.91, 3.31]}, "largest_move_of_a_host_atom_Å": 0.85, "the_cell's_moment_μB": 1, "moment_on_the_guest_μB": 0.47, "highest_filled_orbital": {"eV": 0.01, "percent_on_the_guest": 28}, "lowest_empty_orbital": {"eV": 1.79, "percent_on_the_guest": 36}}, "0": {"nearest_atoms_Å": {"P": [1.69, 3.34], "Al": [1.95], "Ga": [1.96]}, "largest_move_of_a_host_atom_Å": 0.75, "the_cell's_moment_μB": 2, "moment_on_the_guest_μB": 0.64, "highest_filled_orbital": {"eV": 0.29, "percent_on_the_guest": 12}, "lowest_empty_orbital": {"eV": 1.99, "percent_on_the_guest": 9}}, "-1": {"nearest_atoms_Å": {"P": [1.75], "Ga": [1.92, 3.3], "Al": [1.93]}, "largest_move_of_a_host_atom_Å": 0.81, "the_cell's_moment_μB": 1, "moment_on_the_guest_μB": 0.52, "highest_filled_orbital": {"eV": 0.9, "percent_on_the_guest": 13}, "lowest_empty_orbital": {"eV": 2.35, "percent_on_the_guest": 25}}}}}, "structure": {"host": {"relaxed_in": "r²SCAN", "relaxed_by": "our DFT code", "cell": {"a": 5.459}, "sites": [["Ga", "3c", 0, 0.5, 0.5], ["Al", "1a", 0, 0, 0], ["P", "4e", 0.25, 0.25, 0.25]], "starting_structure": "an ordered model of a disordered alloy, made by putting other elements into a structure from the Materials Project or the Crystallography Open Database and relaxing it with the learned potential PET-OMat"}, "defect_in_r²SCAN": {"supercell_vectors_Å": [[-5.459, -5.459, 5.459], [-5.459, 5.459, 5.459], [-5.459, 0.0, -10.919]], "the_16_nearest_atoms_from_the_guest_by_charge_Å": {"+2": [["P", 0.57, 1.18, 1.16], ["P", 0.53, -1.19, -1.17], ["Al", -1.9, 0.0, 0.01], ["Ga", 1.85, 0.08, -2.77], ["Ga", 1.88, -0.08, 2.76], ["Ga", 1.87, 2.78, -0.11], ["Ga", 1.88, -2.78, 0.05], ["P", -2.64, -1.49, 1.51], ["P", -2.68, 1.51, -1.47], ["P", 3.19, -1.38, 1.35], ["P", 3.2, 1.38, -1.41], ["Ga", -0.99, 2.59, 2.57], ["Ga", -1.1, -2.58, -2.57], ["Ga", -0.93, -2.69, 2.68], ["Ga", -1.06, 2.73, -2.71], ["P", 0.27, 1.3, -4.02]], "+1": [["P", 1.2, 0.54, 1.17], ["P", -1.18, 0.54, -1.2], ["Ga", 0.0, -1.91, -0.02], ["Ga", -0.03, 1.8, 2.76], ["Ga", -2.77, 1.81, 0.02], ["Ga", 0.05, 1.8, -2.79], ["Ga", 2.79, 1.81, -0.05], ["P", -1.49, -2.7, 1.48], ["P", 1.5, -2.69, -1.5], ["P", -1.39, 3.13, 1.39], ["P", 1.41, 3.13, -1.41], ["Al", 2.61, -1.04, 2.58], ["Al", -2.59, -1.04, -2.6], ["Al", -2.65, -1.02, 2.68], ["Al", 2.67, -1.01, -2.71], ["P", -4.03, 0.27, 1.28]], "0": [["P", 0.22, 1.67, 0.19], ["Al", 1.33, -0.6, 1.3], ["Ga", -1.3, -0.62, -1.33], ["P", -2.76, -1.86, 0.02], ["P", 0.05, -1.84, -2.79], ["Ga", -1.45, 2.6, 1.52], ["P", 0.03, -1.84, 2.8], ["Ga", 1.55, 2.6, -1.49], ["P", 2.83, -1.84, 0.0], ["Ga", -1.35, -3.16, 1.4], ["Ga", 1.43, -3.15, -1.38], ["P", -2.61, 0.94, -2.64], ["P", 2.68, 0.93, 2.64], ["P", -2.63, 0.97, 2.71], ["P", 2.73, 0.97, -2.68], ["Al", -4.03, -0.36, 1.32]], "-1": [["P", 0.38, -1.66, -0.4], ["Ga", -1.31, 0.55, 1.3], ["Al", 1.31, 0.52, -1.32], ["Ga", 1.44, -2.61, 1.39], ["P", 0.02, 1.81, 2.77], ["Ga", -1.42, -2.62, -1.45], ["P", -2.78, 1.82, -0.02], ["P", 0.02, 1.79, -2.82], ["P", 2.82, 1.8, -0.03], ["Ga", 1.4, 3.09, 1.34], ["Ga", -1.35, 3.09, -1.41], ["P", -2.61, -1.01, 2.61], ["P", 2.69, -0.94, -2.7], ["P", 2.71, -1.04, 2.66], ["P", -2.67, -1.04, -2.72], ["Al", 1.38, 0.36, 4.04]]}}}, "notes": {"on all the methods": ["Charges from +4 to −2 were calculated, in a supercell of 48 atoms whose images lie 9.5 Å apart. There, at one mean-value k-point, away from Γ, VASP relaxed 207 defect structures with PBEsol, and then, with r²SCAN, the best at each charge that the defect held. A relaxation stops, often at its first step in the second functional, once it is predicted to gain under 4 meV more in the first or 8 meV in the second (16 after its first step), and that gain is counted. One that runs out of steps may have up to 50 meV left. The size correction (after Kumagai and Oba) uses a static permittivity of 10.9. Of the structures in PBEsol, 120 began from random places, at charges of +2, +1, 0, −1 and −2. An earlier best structure at each such charge was also relaxed further in PBEsol, towards a tolerance of 0.2 meV. Where PBEsol left other forms near the best there, the lowest few were relaxed in r²SCAN too. Last, nine in PBEsol began from the best structure of a nearby charge. That stage, with its finds carried to nearby charges, lowered the first supercell's own state by 0.26 eV at 0. Since the first supercell's size can decide between close structures, four more of them, at charges of +2, +1 and −2, were relaxed in r²SCAN in a larger one too. No clearly lower state came of that.", "Only its likeliest places and some random ones were calculated, so a lower one may have been missed.", "A guest that takes a host atom's site, and leaves that atom between the others, can count as this defect too, but the search often misses such forms. The values aren't compared with those of the two as separate defects, which may cost less.", "Only the nearest neighbours are listed, so longer bonds may be left out.", "Every value leaves out spin–orbit coupling, which in r²SCAN narrows the host's gap by 0.02 eV (1%).", "The host was relaxed with its symmetry kept. On a coarser k-mesh that both codes took, VASP's gap with the supercell's PAW files differs from our DFT code's in HSE06 by +0.000 eV (+0.0%), and in DD-RSH-CAM by +0.007 eV (+0.3%).", "DD-RSH-CAM's share of exact exchange comes from the electronic permittivity in r²SCAN, and wasn't made self-consistent. Fitted to the screening in the random-phase approximation on r²SCAN's bands, its inverse range is 1.25 Å⁻¹.", "The search can still miss a lower structure. In 91 settled defects of a random sample, twelve further random starting structures at each charge that they held lowered the least energy at some Fermi level by over 0.1 eV in 11, in r²SCAN's first supercell. The median of those falls was 0.4 eV (17% of the gap), and the largest 1.9 eV. Counting unstable charges too, 27 of 424 states fell by over 0.1 eV. This record's search had one more round than was tested there, and how often that still misses a structure wasn't measured.", "At a charge of 0, the search's last stage replaced its earlier state, for a gain of under 0.5 eV. That earlier state could still be the lower in a larger supercell or a hybrid.", "To scale any error here, 0.1 eV is 4.4% of this crystal's gap in HSE06. The tests and other runs of ours that the methods' notes cite mostly used earlier builds of the programs."], "on r²SCAN": ["Aligned by the mean electrostatic potential, HSE06's valence-band top lies 0.26 eV below r²SCAN's, and its conduction-band bottom 0.14 eV above r²SCAN's, whose gap is 1.89 eV with the supercell's settings. Unless it is said below, a deep level stays put while those edges move, so its depth changes by that edge's shift.", "With r²SCAN, VASP also relaxed the states that are stable or nearly so in a larger supercell, of 96 atoms whose images lie 13.4 Å apart, and corrected them likewise. That changed their energies by −0.08 eV at +2, +0.15 eV at +1, +0.09 eV at 0, 0.00 eV at −1 and +0.16 eV at −2. The results include those changes, while the structures and the relaxation that follows a capture are the first cell's. Any other charge takes the change of the nearest one that was repeated. Counting from the valence-band top, the first cell alone gave (+1/0) at 0.74 eV; (0/−1) at 1.53 eV; (−1/−2) at 2.23 eV. A still larger cell might move (+2/+1) by up to as much again, either way.", "At a charge of +2, it has 2 P at 1.75 Å and 1 Al at 1.90 Å, and one Al atom has moved 0.9 Å away from it. At a charge of +1, with one unpaired electron and 58% of the atoms' spin on one C, it has 2 P at 1.77 Å and 1 Ga at 1.91 Å, and one Ga atom has moved 0.9 Å away from it. At a charge of 0, with two unpaired electrons and 66% of the atoms' spin on one C and one P, it has 1 P at 1.70 Å, 1 Ga at 1.96 Å and 1 Al at 1.96 Å, and one P atom has moved 0.7 Å away from it. At a charge of −1, with one unpaired electron and 61% of the atoms' spin on one C, it has 1 P at 1.75 Å, 1 Ga at 1.93 Å and 1 Al at 1.93 Å, and one P atom has moved 0.8 Å away from it.", "At a charge of −1 the defect can capture a hole from the valence-band top, which frees 1.45 eV. The atoms then move, by 2.3 amu^½ Å in mass-weighted distance, and give 0.32 eV to phonons, so the emission peaks at 1.13 eV. Of that relaxation, 0.04 eV is the correction for the cell's size, mostly for the ions' polarisation beyond it. The motion and its forces are only those within the cell. By the forces that set off that motion, the phonons' mean energy is 51 meV, and so the Huang–Rhys factor is 6.3. That makes the band 0.30 eV wide at half its height in the cold, and 0.35 eV at 300 K. The two states' parabolas cross 0.99 eV up, which is the classical barrier to capture without light. Any error in HSE06's gap passes into these energies. Stiff modes rule the phonons' mean energy, so the Huang–Rhys factor is a lower bound. In our tests of an earlier version of this method in GaN, emission peaks were 0.15 to 0.9 eV too low, or 4 to 26% of its gap.", "That near the valence-band top, and at so high a charge, (+2/+1) may not lie in the gap at all, given the error of the correction for the cell's size.", "With the Fermi level at the valence-band top, the formation energy is 5.36 eV at a charge of +4 and 4.86 eV at +3. By these runs those charges are never stable, and in a larger cell the defect may not keep them.", "The level (+2/+1) lies inside r²SCAN's own valence band, and would leave the gap if it moved with that edge to HSE06's.", "The chemical potentials rest on energies at 0 K in r²SCAN, by our DFT code, of the elements, the host and any competing phases, each relaxed within its symmetry and searched for lower magnetic states in small cells. Those phases were picked from lists of known and predicted crystals by earlier calculations and learned potentials' estimates, so one may have been missed. Unmeasured cells that seem to be only the host with a little of the guest weren't counted."], "on HSE06": ["Our DFT code then relaxed the perfect cell and eight of the defect's structures in HSE06, on the same lattice. The perfect cell's atoms hardly moved. The valence-band top and the gap of 2.29 eV are HSE06's by our DFT code for the crystal's own cell, whose atoms were relaxed likewise, but on a k-mesh and with its symmetry kept. That hardly changed the gap.", "At each structure's end our DFT code searched for a lower electronic state, with the net spin free. The atoms were held in that search, so it can miss a state that is lower only once they have moved. For the states that count it found none more than 0.03 eV lower.", "With r²SCAN, VASP also relaxed the states that are stable or nearly so in a larger supercell, of 96 atoms whose images lie 13.4 Å apart, and corrected them likewise. That changed their energies by −0.08 eV at +2, +0.15 eV at +1, +0.09 eV at 0, 0.00 eV at −1 and +0.16 eV at −2. HSE06 wasn't run in that cell, and its energies at those charges are given the same changes. A still larger cell might move a level by up to as much again, either way. Any other charge takes the change of the nearest one that was repeated.", "As the Fermi level rises through the gap, the defect's charge goes from +2 to +1, then 0, then −1. (+2/+1) lies 0.14 eV above the valence-band top and 2.14 eV below the conduction-band bottom. (+1/0) lies 0.81 eV above the valence-band top and 1.47 eV below the conduction-band bottom. (0/−1) lies 1.42 eV above the valence-band top and 0.87 eV below the conduction-band bottom.", "Counting from the valence-band top, the study from r²SCAN's energies, in the same gap, has (+2/+1) at 0.17 eV; (+1/0) at 0.68 eV; (0/−1) at 1.45 eV.", "At a charge of +2, it has 2 P at 1.75 Å and 1 Al at 1.90 Å, and one Al atom has moved 0.9 Å away from it. At a charge of +1, with one unpaired electron and 46% of the atoms' spin on one C, it has 2 P at 1.77 Å and 1 Ga at 1.90 Å, and one Ga atom has moved 0.8 Å away from it. At a charge of 0, with two unpaired electrons and 61% of the atoms' spin on one C and one P, it has 1 P at 1.69 Å, 1 Ga at 1.96 Å and 1 Al at 1.96 Å, and one P atom has moved 0.7 Å away from it. At a charge of −1, with one unpaired electron and 51% of the atoms' spin on one C, it has 1 P at 1.75 Å, 1 Ga at 1.92 Å and 1 Al at 1.93 Å, and one P atom has moved 0.8 Å away from it.", "The defect's own relaxation in HSE06 gained 0.05 eV at +4, 0.02 eV at +3, 0.00 eV at +2, 0.01 eV at +1, 0.00 eV at 0, 0.01 eV at −1 and 0.01 eV at −2.", "At a charge of −1 the defect can capture a hole from the valence-band top, which frees 1.42 eV. The atoms then move, by 2.5 amu^½ Å in mass-weighted distance, and give 0.35 eV to phonons, so the emission peaks at 1.06 eV. Of that relaxation, 0.04 eV is the correction for the cell's size, mostly for the ions' polarisation beyond it. The motion and its forces are only those within the cell. By the forces that set off that motion, the phonons' mean energy is 54 meV, and so the Huang–Rhys factor is 6.6. That makes the band 0.32 eV wide at half its height in the cold, and 0.37 eV at 300 K. The two states' parabolas cross 0.80 eV up, which is the classical barrier to capture without light. Any error in HSE06's gap passes into these energies. Stiff modes rule the phonons' mean energy, so the Huang–Rhys factor is a lower bound. This hybrid's light, as it's calculated here, wasn't checked against measurement.", "That near the valence-band top, and at so high a charge, (+2/+1) may not lie in the gap at all, given the error of the correction for the cell's size.", "The search can miss holes that are trapped on separate anions, and the hybrid was given a further start for them only where its notes say so, on one choice of atoms. So a state with several holes may lie lower than any here, by some tenths of an eV or more, which would move or add levels on the valence band's side."], "on DD-RSH-CAM": ["Our DFT code then relaxed the perfect cell and eight of the defect's structures in DD-RSH-CAM, on the same lattice. The perfect cell's atoms moved by up to 0.01 Å, which gained 0.01 eV, and the defect's structures were given the same moves beforehand. The valence-band top and the gap of 2.38 eV are DD-RSH-CAM's by our DFT code for the crystal's own cell, whose atoms were relaxed likewise, but on a k-mesh and with its symmetry kept. That widened the gap by 0.01 eV. DD-RSH-CAM's share of exact exchange falls from 100% at short range to 11% at long range, which is the inverse of the crystal's electronic permittivity, and is half way between at 0.4 Å.", "At each structure's end our DFT code searched for a lower electronic state, with the net spin free. The atoms were held in that search, so it can miss a state that is lower only once they have moved. For the states that count it found none more than 0.03 eV lower.", "With r²SCAN, VASP also relaxed the states that are stable or nearly so in a larger supercell, of 96 atoms whose images lie 13.4 Å apart, and corrected them likewise. That changed their energies by −0.08 eV at +2, +0.15 eV at +1, +0.09 eV at 0, 0.00 eV at −1 and +0.16 eV at −2. DD-RSH-CAM wasn't run in that cell, and its energies at those charges are given the same changes. A still larger cell might move a level by up to as much again, either way. Any other charge takes the change of the nearest one that was repeated.", "As the Fermi level rises through the gap, the defect's charge goes from +2 to +1, then 0, then −1. (+2/+1) lies 0.32 eV above the valence-band top and 2.06 eV below the conduction-band bottom. (+1/0) lies 0.86 eV above the valence-band top and 1.52 eV below the conduction-band bottom. (0/−1) lies 1.51 eV above the valence-band top and 0.87 eV below the conduction-band bottom.", "Counting from the valence-band top, the study from r²SCAN's energies, in HSE06's gap of 2.3 eV, has (+2/+1) at 0.17 eV; (+1/0) at 0.68 eV; (0/−1) at 1.45 eV. That puts (+2/+1) 2.11 eV, (+1/0) 1.61 eV and (0/−1) 0.84 eV below HSE06's conduction-band bottom.", "At a charge of +2, it has 2 P at 1.74 Å and 1 Al at 1.90 Å, and one Al atom has moved 0.9 Å away from it. At a charge of +1, with one unpaired electron and 48% of the atoms' spin on one C, it has 2 P at 1.77 Å and 1 Ga at 1.91 Å, and one Ga atom has moved 0.8 Å away from it. At a charge of 0, with two unpaired electrons and 61% of the atoms' spin on one C and one P, it has 1 P at 1.69 Å, 1 Al at 1.95 Å and 1 Ga at 1.96 Å, and one P atom has moved 0.7 Å away from it. At a charge of −1, with one unpaired electron and 52% of the atoms' spin on one C, it has 1 P at 1.75 Å, 1 Ga at 1.92 Å and 1 Al at 1.93 Å, and one P atom has moved 0.8 Å away from it.", "The defect's own relaxation in DD-RSH-CAM gained 0.02 eV at +4, 0.02 eV at +3, 0.01 eV at +2, 0.01 eV at +1, 0.01 eV at 0, 0.01 eV at −1 and 0.01 eV at −2.", "At a charge of −1 the defect can capture a hole from the valence-band top, which frees 1.51 eV. The atoms then move, by 2.5 amu^½ Å in mass-weighted distance, and give 0.35 eV to phonons, so the emission peaks at 1.15 eV. Of that relaxation, 0.04 eV is the correction for the cell's size, mostly for the ions' polarisation beyond it. The motion and its forces are only those within the cell. By the forces that set off that motion, the phonons' mean energy is 53 meV, and so the Huang–Rhys factor is 6.7. That makes the band 0.32 eV wide at half its height in the cold, and 0.37 eV at 300 K. The two states' parabolas cross 0.94 eV up, which is the classical barrier to capture without light. Any error in DD-RSH-CAM's gap passes into these energies. Stiff modes rule the phonons' mean energy, so the Huang–Rhys factor is a lower bound. This hybrid's light, as it's calculated here, wasn't checked against measurement.", "The search can miss holes that are trapped on separate anions, and the hybrid was given a further start for them only where its notes say so, on one choice of atoms. So a state with several holes may lie lower than any here, by some tenths of an eV or more, which would move or add levels on the valence band's side."]}, "run_times": ["HSE06 single point, with a search for lower states, in our DFT code, 2 runs (48 to 49 atoms): 264 to 406 s each on 8 vCPUs (Intel Xeon).", "HSE06 relaxation, with a search for lower states, in our DFT code, 10 runs (48 to 49 atoms): 112 to 1,042 s each on 8 vCPUs (AMD EPYC, Intel Xeon).", "HSE06 band edges of the host in our DFT code, 2 runs (8 atoms): 19 to 21 s each on 16 vCPUs (Intel Xeon).", "HSE06 relaxation of the host's own cell in our DFT code (8 atoms): 9 s on 8 vCPUs (AMD EPYC).", "DD-RSH-CAM single point, with a search for lower states, in our DFT code, 2 runs (48 to 49 atoms): 128 to 361 s each on 8 vCPUs (AMD EPYC).", "DD-RSH-CAM relaxation, with a search for lower states, in our DFT code, 10 runs (48 to 49 atoms): 82 to 778 s each on 8 vCPUs (AMD EPYC, Intel Xeon).", "DD-RSH-CAM band edges of the host in our DFT code, 2 runs (8 atoms): 19 to 20 s each on 16 vCPUs (Intel Xeon).", "DD-RSH-CAM relaxation of the host's own cell in our DFT code (8 atoms): 35 s on 8 vCPUs (Intel Xeon).", "HSE06 single point of a reference in our DFT code (4 atoms): 16 s on 8 vCPUs (AMD EPYC).", "r²SCAN single point, with a search for lower states, in our DFT code, 5 runs (48 to 49 atoms): 28 to 131 s each on 8 vCPUs (AMD EPYC, Intel Xeon).", "r²SCAN single point of a reference in our DFT code (4 atoms): 4 s on 8 vCPUs (AMD EPYC).", "G₀W₀ of the host in our DFT code (8 atoms): 12 s on 16 vCPUs (Intel Xeon).", "G₀W₀ of a doped supercell in our DFT code (49 atoms): 71 s on 16 vCPUs (Intel Xeon)."]}